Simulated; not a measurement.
{"formula": "Mg2SnSiP4", "space_group": "I-4", "property": "point defect", "of": {"defect": "Sb on Sn's site"}, "method": {"name": "HSE06 supercell at one k-point, with the atoms held where r²SCAN left them after a search in PBEsol, and corrected for its size", "program": "VASP 6.6.1, with our DFT code for the band gap and the permittivities, and pydefect 0.10.1 for the correction", "known_error": "Twenty donors' levels were 0.13 eV from measured ones on average, but the eight deeper than 0.1 eV were 0.3 off and the worst 1.2."}, "notes": ["Charges from +1 to −1 were calculated, in a supercell of 48 atoms whose images lie 10.7 Å apart. There, at one mean-value k-point, away from Γ, VASP relaxed eight defect structures with PBEsol, and then, with r²SCAN, the best at each charge that the defect held. A relaxation stops, often at its first step in the second functional, once it is predicted to gain under 4 meV more in the first or 8 meV in the second, and that gain is counted. One that runs out of steps may have up to 50 meV left. The size correction (after Kumagai and Oba) uses a static permittivity of 10.3 to 10.9 by axis.", "VASP then ran HSE06 on three of the defect's structures and on the perfect cell, with the atoms held. Those are the states that were stable in r²SCAN or might become so, and the hybrid hasn't tested any other charge. The valence-band top is the perfect cell's highest level, moved by r²SCAN's step from its k-point to the true top, and the gap of 2.3 eV is HSE06's by our DFT code. These values leave out spin–orbit coupling, which hardly changes the ground state's gap.", "Only the nearest neighbours are listed, so longer bonds may be left out.", "The remaining notes are on the crystal's structure and ground state.", "The gap in r²SCAN is typically 20 to 30% too narrow, by our tests."], "values": {"host_band_gap_eV": 2.34, "stable_charges": [1, 0, -1], "transition_levels": [{"charges": "+1/0", "above_valence_band_eV": 1.82, "below_conduction_band_eV": 0.53}, {"charges": "0/-1", "above_valence_band_eV": 2.14, "below_conduction_band_eV": 0.2}]}, "structure": {"cell": {"a": 5.8, "c": 10.888}, "sites": [["Mg", "2a", 0, 0, 0], ["Mg", "2c", 0, 0.5, 0.25], ["Sn", "2b", 0, 0, 0.5], ["Si", "2d", 0, 0.5, 0.75], ["P", "8g", 0.2287, 0.273, 0.8661]], "relaxed_in": "r²SCAN", "starting_structure": "a calculated one from the Open Quantum Materials Database"}, "ground_state": {"method": "r²SCAN", "program": "our DFT code", "energy_above_hull_meV_per_atom": 4, "magnetic_order": "none"}, "notes_on_the_results": {"notes": ["As the Fermi level rises through the gap, the defect's charge goes from +1 to 0, then −1. (+1/0) lies 1.82 eV above the valence-band top and 0.53 eV below the conduction-band bottom. (0/−1) lies 2.14 eV above the valence-band top and 0.20 eV below the conduction-band bottom.", "Counting from the valence-band top, the study from r²SCAN's energies, in the same gap, has (+1/0) at 1.69 eV; (0/−1) at 2.10 eV.", "At a charge of +1, it has 4 P at 2.51 Å, where Sn had 4 P at 2.52 Å. At a charge of 0, with one unpaired electron and 84% of the atoms' spin on four P and one Sb, it has 4 P at 2.58 to 2.61 Å, where Sn had 4 P at 2.52 Å. At a charge of −1, it has 4 P at 2.62 to 2.71 Å, where Sn had 4 P at 2.52 Å, and lies 0.3 Å off the site."]}, "run_times": {"this_property": ["Our DFT code, r²SCAN single point (8 atoms, 4×4×4 k-mesh): 6 s on 4 vCPUs (AMD EPYC).", "Our DFT code, HSE06 single point with band energies (8 atoms, 4×4×4 k-mesh, bands at 2 k-points): 41 s on 16 vCPUs (AMD EPYC).", "Our DFT code, r²SCAN single point with band energies (8 atoms, 5×5×5 k-mesh, bands at 4 k-points): 9 s on 4 vCPUs (AMD EPYC).", "Our DFT code, r²SCAN DFPT Γ-point phonons, permittivity and Born charges with their ground state (8 atoms, 75 k-points, further k-points of its own for the field's response): 23 s on 16 vCPUs (AMD EPYC).", "pydefect, finite-size charge corrections, 13 runs: 2 to 3 s each on 4 vCPUs (AMD EPYC), summing to 32 s.", "Its runs, timed or not, include those on the perfect crystal, and the semilocal search for the defect's structures."]}}